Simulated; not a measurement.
{"material": "amorphous Zn₃₈Sn₃₃In₂₉ oxide", "nominal_atomic_percent": {"In": 11.72, "O": 59.6, "Sn": 13.33, "Zn": 15.35}, "how_its_cells_were_made": "The learned potential PET-MAD-S 1.6 cooled 6 melts of about 102 atoms (starting temperature 3400 to 4000 K) at 74 to 89 K/ps, with its pressure corrected to DFT's, to 45% of their starting temperature, and then to 300 K in a few ps. VASP, in r²SCAN+rVV10 without spin, then relaxed each glass's atoms and volume at 0 K. Springs kept the hot anions from pairing. So fast a quench leaves more disorder than a real glass has, and the composition may really crystallise or unmix.", "cell": "Number 5 of 6. One cell's values scatter about the glass's.", "atoms_in_the_cell": {"In": 12, "O": 62, "Sn": 14, "Zn": 16}, "structure": {"method": "A learned potential's quench, last relaxed in r²SCAN+rVV10 by our DFT code.", "cubic_cell_side_angstrom": 11.005, "positions_angstrom": {"In": [[9.1, 1.46, 4.12], [6.36, 6.68, 2.05], [2.39, 0.17, 1.25], [7.02, 9.0, 8.48], [9.3, 9.85, 6.78], [10.75, 2.61, 0.92], [9.37, 5.35, 2.84], [3.55, 0.27, 8.8], [5.1, 9.34, 3.61], [1.5, 5.66, 3.67], [10.75, 0.85, 9.11], [6.31, 0.04, 6.39]], "O": [[0.25, 4.08, 10.47], [5.09, 5.47, 5.54], [6.75, 0.37, 0.05], [8.41, 10.56, 8.61], [1.79, 5.8, 1.45], [3.42, 6.85, 10.66], [10.73, 6.87, 3.72], [7.92, 6.31, 5.49], [3.0, 3.91, 10.76], [6.58, 7.88, 3.76], [9.21, 7.85, 7.83], [7.48, 1.38, 2.77], [8.38, 0.6, 5.84], [7.24, 9.1, 6.28], [5.53, 3.04, 4.6], [8.96, 5.54, 9.38], [6.61, 6.93, 8.0], [1.02, 0.04, 10.57], [3.06, 10.84, 6.61], [3.7, 10.76, 2.76], [6.24, 5.73, 0.14], [2.58, 1.99, 5.06], [2.2, 5.1, 5.65], [4.48, 2.11, 9.31], [9.83, 9.13, 4.89], [4.4, 8.55, 5.43], [4.92, 8.43, 1.68], [1.96, 8.98, 1.04], [9.8, 2.43, 8.15], [7.26, 4.26, 7.14], [4.07, 3.36, 7.09], [1.72, 1.62, 8.2], [7.3, 5.08, 3.12], [1.63, 2.08, 1.74], [8.56, 3.35, 5.02], [2.8, 3.95, 3.36], [8.57, 6.53, 1.22], [4.38, 5.86, 2.22], [4.81, 4.94, 8.91], [5.42, 0.2, 4.57], [9.4, 1.34, 10.73], [1.46, 7.92, 6.32], [8.17, 9.62, 1.98], [6.71, 1.67, 7.69], [10.96, 4.15, 3.58], [6.15, 8.38, 10.24], [10.97, 1.98, 5.22], [7.09, 3.18, 9.96], [10.09, 1.08, 2.33], [2.46, 9.43, 8.82], [2.33, 7.67, 3.51], [3.98, 0.02, 10.89], [0.8, 7.09, 9.67], [3.98, 7.25, 7.92], [10.14, 8.92, 10.6], [9.08, 3.86, 1.29], [10.3, 5.16, 6.98], [1.35, 10.47, 4.63], [5.17, 10.08, 7.95], [4.91, 2.59, 1.67], [0.08, 10.65, 7.42], [1.9, 4.94, 8.41]], "Sn": [[1.27, 0.83, 6.3], [7.95, 4.74, 10.94], [8.38, 6.04, 7.42], [0.72, 8.56, 4.51], [3.12, 7.43, 1.62], [5.18, 6.74, 9.6], [3.22, 8.83, 7.01], [5.79, 3.34, 8.32], [6.86, 4.55, 5.0], [8.4, 0.43, 1.29], [1.13, 9.03, 10.24], [3.73, 3.74, 5.16], [1.78, 5.48, 10.39], [3.66, 4.09, 1.58]], "Zn": [[3.35, 0.25, 4.57], [2.8, 3.17, 8.75], [7.74, 1.22, 9.44], [9.12, 8.33, 1.08], [10.43, 3.89, 5.51], [1.23, 2.43, 3.61], [3.7, 5.46, 7.29], [5.43, 9.81, 0.3], [5.67, 1.67, 3.22], [5.24, 1.67, 0.05], [8.23, 8.18, 4.61], [1.06, 6.13, 7.02], [8.41, 2.36, 6.85], [5.84, 7.33, 5.95], [9.87, 7.31, 9.56], [10.52, 4.1, 8.71]]}}, "density": {"method": "The volume that VASP's r²SCAN+rVV10 gave after the learned potential's quench.", "known_error": "It was 4% from the measured density (root mean square) in 45 oxide glasses and dense films.", "g_per_cm3": 6.33}, "thermal_conductivity": {"method": "Calculated by the harmonic theory of Allen and Feldman, in r²SCAN+rVV10 without spin, by our plane-wave PAW DFT code. That relaxed the cell's atoms again at its volume, to 0.003 eV/Å, and found its force constants by perturbation theory, at 500 eV and Γ. They were interpolated to 4×4×4 wavevectors, with the long-ranged forces of the Born charges. A mode's diffusivity sums its couplings to the others by the heat flux, and we gave that sum's delta function a Gaussian's standard deviation of 0.95 meV, which is four spacings of the lower half of the modes. The modes have Bose–Einstein statistics, and the structure is frozen at every temperature. Anharmonicity, the long free paths of sound waves, any electrons' heat and a film's interfaces are left out.", "known_error": "It usually reads low, and it failed its check on films. For about 55 bulk oxide glasses at room temperature, it gave a median 0.8 of the measured value, and 0.65 to 1.1 for eight in ten. About a quarter of those were measured as diffusivities, which we multiplied by our own heat capacities. For 19 oxide and nitride films the median was 0.8 too, but that range was 0.5 to 1.6, and it predicted the changes between one laboratory's films no better than assuming none. In–Zn and In–Ga–Zn oxides read 0.45 to 0.75, and no oxide of Hf or Zr could be checked. Other temperatures are nearly unchecked, and the cold values can be much lower still, as Si₃N₄'s was at 100 K.", "at_300_k_w_per_m_k": 0.825, "along_x_y_and_z_at_300_k_w_per_m_k": [0.82, 0.834, 0.821], "by_temperature_w_per_m_k": {"100 K": 0.469, "150 K": 0.613, "200 K": 0.711, "250 K": 0.778, "300 K": 0.825, "400 K": 0.882, "500 K": 0.912, "600 K": 0.93}}, "dielectric_response": {"method": "Perturbation theory in r²SCAN+rVV10 by our DFT code, on a shifted 2×2×2 mesh, with the ions' part from the harmonic modes at Γ. One soft mode can dominate that part in a cell.", "known_error": "These weren't themselves checked against measurements. In 356 oxide cells both constants were a median 2% above those of a method in VASP, whose static constant erred by about 25% against measured oxides. That one was 1.6 to 1.8 times too high for five of nine films with much La or Zr, and only 0.4 to 0.6 of the four highest measured constants, those of Nb₂O₅, SrTa₂O₆, LaLuO₃ and a bismuth borate.", "electronic_dielectric_constant": 4.3, "static_dielectric_constant": 17.8, "mean_born_charges_e": {"In": 3.26, "O": -2.09, "Sn": 3.98, "Zn": 2.19}}, "run_times": ["r²SCAN+rVV10 relaxation, perturbation theory with a field and Allen–Feldman sums in our DFT code (104 atoms): 1,281 s on 16 vCPUs (AMD EPYC)."]}